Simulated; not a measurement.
{"formula": "Y2O3", "space_group": "Ia-3", "property": "the elastic constants, and the bulk, shear and Young's moduli", "method": {"name": "small strains, starting from the crystal as relaxed in PBEsol", "program": "our DFT code", "run_in": "PBEsol", "as_run": ["Our DFT code strained the relaxed crystal, in PBEsol."], "in_general": "The cell is strained slightly along each independent direction, its atoms are relaxed, and the elastic constants are read from the stresses, in the ground state's own method and magnetic order. The moduli are Hill's means for a dense polycrystal at 0 K. They say how a perfect crystal gives at first, and nothing of when it yields or breaks. Our DFT code, VASP or ABINIT gives the forces and stresses, and our own scripts fit the constants to them. Outside our DFT code they also relax the atoms, and they correct VASP's stress for its cutoff."}, "notes": ["Our DFT code strained the relaxed crystal, in PBEsol."], "structure": {"cell": {"a": 10.544}, "sites": [["Y", "8a", 0, 0, 0], ["Y", "24d", 0.2828, 0, 0.25], ["O", "48e", 0.0985, 0.1407, 0.6298]], "relaxed_in": "PBEsol", "starting_structure": "a measured one from the Crystallography Open Database"}, "values": {"bulk_modulus_in_GPa": 149, "shear_modulus_in_GPa": 65, "Young's_modulus_in_GPa": 169}, "notes_on_the_results": {"notes": ["Elastic constants in GPa (atoms relaxed under strains of about 1%): C₁₁ = 220, C₁₂ = 113, C₄₄ = 72.9.", "A polycrystal, by Hill's mean: bulk modulus 149 GPa, shear modulus 64.5 GPa, Young's modulus 169 GPa, Poisson's ratio 0.31."]}, "run_times": {"this_calculation": ["Our DFT code, PBEsol relaxation in a fixed cell for the elastic constants, 3 runs (40 atoms, 32 k-points): from 4 s (1 step) to 35 s (4 steps) on 16 vCPUs (AMD EPYC), summing to 74 s."]}}